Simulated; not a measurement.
{"formula": "Cs2WO4", "space_group": "C2/m", "property": "refractive index and optical absorption", "method": {"name": "r²SCAN by independent particles, moved to HSE06's gap, without excitons, local fields, phonons or spin–orbit coupling", "program": "dft", "known_error": "In our tests on 54 crystals with direct gaps over 1.2 eV, it missed the refractive index measured below the gap by 3% on average, while Abbe numbers were about a quarter too high, and absorption near the edge was often only half the measured."}, "notes": ["If p, d or f levels of W form a band edge, spin–orbit coupling mixes them, which can brighten a weak or forbidden transition, though not one that parity forbids.", "The onsets share the error of HSE06's gap. In our tests on 35 oxides of early transition metals to which it gave over 4 eV, HSE06's gap was always wider than the measured one, mostly an edge of absorption, by 1.0 eV on average.", "The remaining notes are on the crystal's structure and ground state.", "In a wide-gap oxide of Ti, V, Nb, Ta, Mo or W, the gap in r²SCAN is typically 0 to 15% below the measured edge of absorption, by our tests."], "values": {"refractive_index_at_long_wavelengths": 1.72, "electronic_permittivity": 2.96, "refractive_index_at_589_nm": 1.74, "refractive_index_at_589_nm_by_polarisation": {"at 41° from c": 1.73, "at 15° from a": 1.75, "along b": 1.75}, "birefringence_at_long_wavelengths": 0.017, "birefringence_at_589_nm": 0.018, "abbe_number": 44, "onset_of_direct_absorption_at_1_per_μm_eV": 6.64, "onset_above_band_gap_eV": 0.34, "onset_of_direct_absorption_at_10_per_μm_eV": 6.74, "direct_absorption_at_589_nm_per_μm": 0, "efficiency_of_an_ideal_solar_cell_0.5_μm_thick_by_direct_absorption_percent": 0.0}, "structure": {"cell": {"a": 13.524, "b": 6.516, "c": 8.245, "beta": 115.69}, "sites": [["Cs", "4i", 0.0118, 0, 0.242], ["Cs", "4i", 0.3415, 0, 0.2589], ["W", "4i", 0.3294, 0, 0.7819], ["O", "4i", 0.1862, 0, 0.6342], ["O", "4i", 0.4102, 0, 0.6589], ["O", "8j", 0.1411, 0.2761, 0.081]], "relaxed_in": "r²SCAN", "starting_structure": "a calculated one from the Materials Project"}, "ground_state": {"method": "r²SCAN", "program": "dft", "energy_above_hull_meV_per_atom": 0, "magnetic_order": "none"}, "notes_on_the_results": {"notes": ["Every transition is moved up by 0.93 eV, which makes the least direct gap 6.37 eV, as in HSE06. The band gap in HSE06 is 6.31 eV, and without phonons nothing is absorbed between the two.", "The transition across r²SCAN's least direct gap, at Γ, is forbidden or nearly so: its Kane energy 2|p|²/m is under 0.01 eV. The first transition at that point whose mean Kane energy is 1 eV or more lies 0.38 eV higher.", "The polarisations' onsets lie close together: their spread, from where one reaches 1 per μm to where all do, is 0.05 eV.", "Up to 13 eV, the mean ε₂, smoothed by 0.1 eV, has peaks of 5.5 at 7.1 eV, 2.2 at 8.7 eV and 4.5 at 9.8 eV."]}, "run_times": {"this_property": ["HSE06 single point with band energies (14 atoms, 16 k-points, bands at 5 k-points): 7 s on 16 vCPUs (AMD EPYC).", "r²SCAN single point with independent-particle optics (14 atoms, 60 k-points, 127 bands, k·p interpolation between the k-points): 73 s on 4 vCPUs (Intel Xeon).", "r²SCAN single point with independent-particle optics (14 atoms, 60 k-points, 1 k-point for the optics, 45 empty bands): 29 s on 4 vCPUs (Intel Xeon).", "Together these used 8.7 vCPU-minutes."]}}